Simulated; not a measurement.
{"formula": "Fr2NaTlF6", "space_group": "Fm-3m", "property": "spin–orbit splittings at the band edges", "method": {"name": "r²SCAN with spin–orbit coupling", "program": "dft", "known_error": "In our tests on 11 semiconductors with no atom heavier than tellurium, r²SCAN's split-off energies were typically 5% under the measured ones (in Carrier and Wei, arXiv:cond-mat/0403409), while its gaps are usually too narrow, and its spin splittings have had only one test against measurement (Sakano et al., arXiv:1205.3005)."}, "notes": ["The bands, and so the gap, were made self-consistent with spin–orbit coupling, with no atom moved.", "The crystal has an inversion, which with time reversal keeps every level twofold, so no band's spins are split.", "The remaining notes are on the crystal's structure and ground state.", "Nearly all the compounds of Fr from which the hull is built are copies of like elements' compounds, so a missing competing phase is likelier than usual.", "The gap of a halide in r²SCAN is typically 25 to 35% too narrow, by our tests.", "With spin–orbit coupling a gap in r²SCAN is usually too narrow, so it needn't be nearer the real one than the gap without."], "values": {"r²SCAN_gap_without_the_coupling_eV": 4.27, "r²SCAN_gap_with_the_coupling_eV": 3.89, "valence_top_at": "Γ", "conduction_bottom_at": "Γ", "valence_spin_splitting_meV": 0, "valence_spin_splitting_coefficient_α_eV_Å": 0, "conduction_spin_splitting_meV": 0, "conduction_spin_splitting_coefficient_α_eV_Å": 0}, "structure": {"cell": {"a": 9.101}, "sites": [["Fr", "8c", 0.25, 0.25, 0.25], ["Na", "4a", 0, 0, 0], ["Tl", "4b", 0.5, 0.5, 0.5], ["F", "24e", 0.2597, 0, 0]], "relaxed_in": "r²SCAN", "starting_structure": "a guess, made by putting other elements into another crystal's structure, with its cell estimated from like compounds, by learned potentials and a fit to DFT's volumes"}, "ground_state": {"method": "r²SCAN", "program": "dft", "energy_above_hull_meV_per_atom": 0, "magnetic_order": "none"}, "notes_on_the_results": {"notes": ["Without the coupling, neither edge is a threefold level that lies clear of the other bands, so no split-off energy is given."]}, "run_times": {"this_property": ["r²SCAN+SOC single point with band energies (10 atoms, 4×4×4 k-mesh, with a search for the band edges over many further k-points): 46 s on 16 vCPUs (Intel Xeon)."]}}